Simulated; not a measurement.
{"formula": "Ti2NbC", "space_group": "R-3m", "property": "optical response and colour of a metal", "method": {"name": "r²SCAN", "program": "dft", "known_error": "In our tests on 21 metals, its reflectance near 633 nm missed the measured one by 4 percentage points in the median, but by 19 to 28 in copper, TiN and AuAl₂, and in an earlier test by 38 in VN."}, "notes": ["The spectrum is that of independent particles, without local fields or spin–orbit coupling. The free electrons' damping isn't calculated, but taken as 0.1 eV. The transitions between bands are smeared by 0.1 eV, and their lifetimes, which would smooth peaks and dips, are left out.", "A reflectance is a flat surface's at normal incidence, and the colour is that of its mirror reflection in daylight. They and ε are means over polarisations. The film is free-standing and has that mean ε, and the sunlight is AM1.5G. The sphere is far smaller than the wavelength, and a value for a range is a mean over photon energy. The dip is the lowest clear local minimum from 390 to 750 nm, and its place is only rough.", "The lowest plasmon is taken as the first energy at which ε₁ rises through zero with an ε₂ under 2, or under 5 if that zero is sharp. The strongest peak of energy loss can lie far higher. Over 8 eV ε₁ often grazes zero, so the plasmon can be many eV wide, and another zero could have counted. Its energy hasn't been tested against measurement."], "values": {"unscreened_plasma_energy_of_free_electrons_eV": 4.3, "least_unscreened_plasma_energy_over_polarisations_eV": 4.09, "polarisation_of_plasmon_and_onset": "along c", "lowest_plasmon_eV": 9.79, "interband_onset_eV": null, "reflectance_percent": {"450 nm": 45, "550 nm": 46, "633 nm": 50, "650 nm": 52}, "permittivity_at_633_nm": {"ε1": 1.3, "ε2": 17}, "dip_in_reflectance": {"wavelength_nm": 460, "reflectance_percent": 45}, "interband_ε2": {"0.5 eV": 58, "0.75 eV": 48, "1 eV": 26, "1.25 eV": 26, "1.5 eV": 23, "2 eV": 16, "3 eV": 20, "5 eV": 10}, "colour_CIELAB": {"L*": 74, "a*": 2, "b*": 1, "C*": 2}, "sunlight_absorbed_by_an_opaque_piece_percent": 44, "daylight_through_a_10_nm_film_percent": 27, "width_of_hyperbolic_range_eV": 0.0, "absorption_of_a_small_sphere_in_water_um2_per_um3": {"400 to 700 nm": 13, "700 to 1350 nm": 5.6}, "mean_interband_ε2_from_800_to_2500_nm": 34}, "structure": {"cell": {"a": 3.006, "c": 22.073}, "sites": [["Ti", "6c", 0, 0, 0.2209], ["Nb", "3a", 0, 0, 0], ["C", "3b", 0, 0, 0.5]], "relaxed_in": "r²SCAN", "starting_structure": "a calculated one from the Alexandria database"}, "ground_state": {"method": "r²SCAN", "program": "dft", "energy_above_hull_meV_per_atom": 99, "magnetic_order": "none"}, "notes_on_the_results": {"notes": ["The free electrons' plasma energy is 4.30 eV (4.1 across c and 4.7 along c). The plasmon is given for light polarised along c, where the crystal conducts best. That polarisation's ε₁ first rises through zero at 1.05 eV, but with an ε₂ of 31 that is too damped to count as a plasmon. The lowest zero that is sharp, or has little loss, is the plasmon at 9.79 eV.", "Up to 8 eV, the mean ε₂ of the transitions between bands has a local peak of 20 at 3.1 eV. For light polarised along c, the ε₂ of the transitions between bands is already over 1 at 0.3 eV, the lowest energy that is looked at, so no onset is given. A clear window, in which it stays under 1 just above the plasmon, is looked for only where the plasmon lies under 5 eV.", "At 633 nm, by axis, ε is 2.9 + 18i across c and −1.9 + 13i along c.", "The absorption of a small sphere of it in water has no strong, clear peak between 0.5 and 5 eV, but rises to 52 μm² per μm³ by 5 eV. The sphere's plasmon needs ε₁ near −3.5 and a small ε₂.", "From 1.41 eV to 2.03 eV, ε₁ is negative for one polarisation and positive for another, and that is the widest of several such stretches. But to count as hyperbolic it has to be larger in size than ε₂ in both, and no such range is 0.05 eV wide. Within that stretch it comes nearest at 1.95 eV, where ε is 2.8 + 19i across c and −2.2 + 13i along c."]}, "run_times": {"this_property": ["r²SCAN single point with independent-particle optics (4 atoms, 1,058 k-points, 529-point k-mesh for the optics, 56 bands, k·p interpolation between the k-points): 31 s on 4 vCPUs (AMD EPYC)."]}}